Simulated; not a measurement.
{"formula": "PbSe3", "space_group": "P2_1/m", "property": "dielectric response", "method": {"name": "r²SCAN perturbation theory for the field, and r²SCAN+rVV10 finite displacements for the vibrations, at 0 K", "program": "dft", "known_error": "In our tests of r²SCAN on salts of Pb or Bi, without spin–orbit coupling, the static permittivity was typically 17% from the measured one and up to 68% (12 crystals), and the electronic permittivity was typically 26% too low where it was over 10 (6 crystals)."}, "notes": ["The indices and the reflectance, at normal incidence, hold well below the gap and above the vibrations, and the polarisability is by Clausius and Mossotti's relation. A single permittivity is a mean over directions, and the single index and the reflectance follow from the mean electronic permittivity. The principal indices are listed lowest first, and the birefringence is their spread.", "Tensors have x along a and y in the plane of a and b, and a Born tensor is that of the atom at its site's listed position, with a row for each direction of the field. An element's sites are numbered in the structure's order.", "The listed frequencies are harmonic, at Γ and transverse, with each degenerate set given once. Stability away from Γ wasn't calculated.", "The remaining notes are on the crystal's structure and ground state.", "Without spin–orbit coupling, the gap in r²SCAN+rVV10 of a compound of Pb, Bi or Po can be far wider than the real one, as it is in PbTe and Bi₂Te₃."], "caution": "Some of these results are doubtful; see the notes after them.", "structure": {"cell": {"a": 6.066, "b": 4.195, "c": 9.632, "beta": 105.53}, "sites": [["Pb", "2e", 0.2191, 0.25, 0.4126], ["Se", "2e", 0.6929, 0.25, 0.3772], ["Se", "2e", 0.7371, 0.25, -0.0548], ["Se", "2e", 1.0277, 0.25, 0.8506]], "relaxed_in": "r²SCAN+rVV10", "starting_structure": "a calculated one from the Alexandria database"}, "values": {"static_permittivity": 31.1, "electronic_permittivity": 16.7, "ionic_permittivity": 14.4, "refractive_index": 4.09, "principal_refractive_indices": [3.589, 4.231, 4.397], "birefringence": 0.807, "reflectance_below_the_gap": 0.368, "electronic_polarisability_Å3_per_formula_unit": 23.7, "static_permittivity_tensor": [[45.6, 0, 6.9], [0, 26.9, 0], [6.9, 0, 20.8]], "electronic_permittivity_tensor": [[15.8, 0, 3.2], [0, 17.9, 0], [3.2, 0, 16.5]], "born_charges_e": [{"site": "Pb", "mean": 3.48, "tensor": [[4.7, 0, 0.23], [0, 3.21, 0], [0.25, 0, 2.54]]}, {"site": "Se1", "mean": -3.82, "tensor": [[-5.06, 0, -0.49], [0, -3.68, 0], [-0.45, 0, -2.73]]}, {"site": "Se2", "mean": 0.47, "tensor": [[-0.66, 0, 0.18], [0, 0.57, 0], [-1.04, 0, 1.48]]}, {"site": "Se3", "mean": -0.13, "tensor": [[1.02, 0, 0.07], [0, -0.11, 0], [1.24, 0, -1.3]]}], "infrared_active_frequencies_cm-1": [26, 30, 52, 64, 82, 112, 116, 153, 348], "permittivity_that_each_adds": [0.44, 0.48, 1.05, 0.1, 8.8, 2.42, 0.31, 0.69, 0.08], "other_optical_frequencies_cm-1": [36, 44, 49, 64, 93, 106, 114, 122, 141, 145, 165, 365], "highest_polar_longitudinal_frequency_cm-1": 351}, "ground_state": {"method": "r²SCAN+rVV10", "program": "dft", "energy_above_hull_meV_per_atom": 93, "magnetic_order": "none"}, "notes_on_the_results": {"notes": ["Light that passes straight through the layers has indices of 3.891 and 4.231, which differ by 0.340. The least direct gap is only 0.36 eV in r²SCAN+rVV10, whose gaps are usually too narrow, and spin–orbit coupling is left out, so the electronic permittivity and the figures that follow from it may be far off.", "For a field straight across the layers the static permittivity is 20.8. Of the 14.4 that the ions add to the mean permittivity, 8.80 comes from the vibration at 82 cm⁻¹ (kinetic energy 78% Se and 22% Pb) and 2.42 from that at 112 cm⁻¹ (76% Se and 24% Pb). The lowest vibration that adds 0.1 or more is at 26 cm⁻¹ (68% Se and 32% Pb), and adds 0.44. The polar vibrations' mean frequency, weighted by what each adds and taken over inverse squares, is 68 cm⁻¹.", "The lowest optical vibration's kinetic energy is 68% Se and 32% Pb, and the highest one's 100% Se.", "The structure's symmetry forbids piezoelectricity.", "The remaining notes are on the crystal's structure and ground state.", "The crystal's relaxation moved far from the starting structure."]}, "run_times": {"this_property": ["r²SCAN+rVV10 finite-difference Γ-point phonons with their ground state (8 atoms, 168 k-points): 68 s on 16 vCPUs (AMD EPYC).", "r²SCAN DFPT permittivity and Born charges with their ground state (8 atoms, 168 k-points, 1,274-point k-mesh for the density and further k-points of its own for the field's response): 2.2 min on 16 vCPUs (AMD EPYC).", "Together these used 54 vCPU-minutes."]}}